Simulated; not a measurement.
{"series": "A free film of tetragonal (P4₂/nmc) Hf0.5Zr0.5O2 with (101) faces, 5 layers of cations thick, at its crystal's own lattice, with n × (O added as a peroxide) on each face of the cell", "what_changes": "the number n", "about": "These values are gathered from the members' own records, and the series may have further members that aren't given here. A pair of members is compared in the methods that have both. The methods disagree on it if two put it in opposite orders, each by more than any stated margin, and it's otherwise too close to tell if one is within that margin. Signs are counted likewise. A percentage is null where the mean size is within the margin. Agreement between methods doesn't show that they're right.", "quantities": [{"quantity": "the mean surface energy of its two faces, against free O2 at 0 K, in J/m²", "methods_and_checks": ["Single points, in VASP unless another code is named, on r²SCAN+rVV10 structures that the learned potential PET-MAD searched, at 0 K with static nuclei. One-shot HSE06 is HSE06's energy and levels on r²SCAN+rVV10's orbitals, without self-consistency. It hasn't been checked against measurements. A search with twice the effort, from another seed, found a lower form, by over 0.02 J/m², in 3 of 34 films with an ending or moved ions that keep their phase. The largest gain was 0.09 J/m², or 8% of their mean surface energy. The records give the forms so found, but a film with no such start may have missed as much."], "members": [{"member": "n = 1", "note": "The bare film that its change counts from is only metastable, 0.03 J/m² over one that has left the phase, in r²SCAN+rVV10.", "r²SCAN+rVV10": 1.461, "r²SCAN": 1.26, "PBEsol": 1.149, "LDA": 1.266, "one-shot HSE06": 1.183}, {"member": "n = 4", "note": "A film that we count as having left this phase is 0.08 J/m² lower in r²SCAN+rVV10. The bare film that its change counts from is only metastable, 0.03 J/m² over one that has left the phase, in r²SCAN+rVV10.", "r²SCAN+rVV10": 2.151, "r²SCAN": 2.047, "PBEsol": 1.764, "LDA": 1.572, "one-shot HSE06": 2.131}], "agreement": {"margin": 0.02, "all methods": {"on_each_member's_sign": {"agree": 2, "disagree": 0}, "on_each_pair's_order": {"agree": 1, "disagree": 0}}, "r²SCAN against r²SCAN+rVV10": {"on_each_member's_sign": {"agree": 2, "disagree": 0}, "on_each_pair's_order": {"agree": 1, "disagree": 0}, "mean_difference": -0.152, "mean_absolute_difference_as_percent_of_the_mean_size": 8.4, "mean_absolute_difference_in_changes_between_members_as_percent_of_their_mean_size": 14.1}, "PBEsol against r²SCAN+rVV10": {"on_each_member's_sign": {"agree": 2, "disagree": 0}, "on_each_pair's_order": {"agree": 1, "disagree": 0}, "mean_difference": -0.349, "mean_absolute_difference_as_percent_of_the_mean_size": 19.4, "mean_absolute_difference_in_changes_between_members_as_percent_of_their_mean_size": 10.9}, "LDA against r²SCAN+rVV10": {"on_each_member's_sign": {"agree": 2, "disagree": 0}, "on_each_pair's_order": {"agree": 1, "disagree": 0}, "mean_difference": -0.387, "mean_absolute_difference_as_percent_of_the_mean_size": 21.4, "mean_absolute_difference_in_changes_between_members_as_percent_of_their_mean_size": 55.7}, "one-shot HSE06 against r²SCAN+rVV10": {"on_each_member's_sign": {"agree": 2, "disagree": 0}, "on_each_pair's_order": {"agree": 1, "disagree": 0}, "mean_difference": -0.149, "mean_absolute_difference_as_percent_of_the_mean_size": 8.3, "mean_absolute_difference_in_changes_between_members_as_percent_of_their_mean_size": 37.4}}}, {"quantity": "the film's energy over the compound's usual crystal, against free O2 at 0 K, in meV per cation", "methods_and_checks": ["Single points, in VASP unless another code is named, on r²SCAN+rVV10 structures that the learned potential PET-MAD searched, at 0 K with static nuclei. One-shot HSE06 is HSE06's energy and levels on r²SCAN+rVV10's orbitals, without self-consistency. It hasn't been checked against measurements. A search with twice the effort, from another seed, found a lower form, by over 0.02 J/m², in 3 of 34 films with an ending or moved ions that keep their phase. The largest gain was 0.09 J/m², or 8% of their mean surface energy. The records give the forms so found, but a film with no such start may have missed as much."], "members": [{"member": "n = 1", "note": "The bare film that its change counts from is only metastable, 0.03 J/m² over one that has left the phase, in r²SCAN+rVV10.", "r²SCAN+rVV10": 506.0, "r²SCAN": 468.5, "PBEsol": 429.9, "LDA": 440.8, "one-shot HSE06": 458.9}, {"member": "n = 4", "note": "A film that we count as having left this phase is 0.08 J/m² lower in r²SCAN+rVV10. The bare film that its change counts from is only metastable, 0.03 J/m² over one that has left the phase, in r²SCAN+rVV10.", "r²SCAN+rVV10": 700.2, "r²SCAN": 690.1, "PBEsol": 603.1, "LDA": 527.0, "one-shot HSE06": 725.4}], "agreement": {"margin": 3.0, "all methods": {"on_each_member's_sign": {"agree": 2, "disagree": 0}, "on_each_pair's_order": {"agree": 1, "disagree": 0}}, "r²SCAN against r²SCAN+rVV10": {"on_each_member's_sign": {"agree": 2, "disagree": 0}, "on_each_pair's_order": {"agree": 1, "disagree": 0}, "mean_difference": -23.8, "mean_absolute_difference_as_percent_of_the_mean_size": 3.9, "mean_absolute_difference_in_changes_between_members_as_percent_of_their_mean_size": 14.1}, "PBEsol against r²SCAN+rVV10": {"on_each_member's_sign": {"agree": 2, "disagree": 0}, "on_each_pair's_order": {"agree": 1, "disagree": 0}, "mean_difference": -86.6, "mean_absolute_difference_as_percent_of_the_mean_size": 14.4, "mean_absolute_difference_in_changes_between_members_as_percent_of_their_mean_size": 10.8}, "LDA against r²SCAN+rVV10": {"on_each_member's_sign": {"agree": 2, "disagree": 0}, "on_each_pair's_order": {"agree": 1, "disagree": 0}, "mean_difference": -119.0, "mean_absolute_difference_as_percent_of_the_mean_size": 19.8, "mean_absolute_difference_in_changes_between_members_as_percent_of_their_mean_size": 55.6}, "one-shot HSE06 against r²SCAN+rVV10": {"on_each_member's_sign": {"agree": 2, "disagree": 0}, "on_each_pair's_order": {"agree": 1, "disagree": 0}, "mean_difference": -11.0, "mean_absolute_difference_as_percent_of_the_mean_size": 6.0, "mean_absolute_difference_in_changes_between_members_as_percent_of_their_mean_size": 37.2}}}, {"quantity": "the film's gap, in eV", "methods_and_checks": ["Single points, in VASP unless another code is named, on r²SCAN+rVV10 structures that the learned potential PET-MAD searched, at 0 K with static nuclei. One-shot HSE06 is HSE06's energy and levels on r²SCAN+rVV10's orbitals, without self-consistency. The crystals' ionisation energies in HSE06, one-shot or self-consistent, against 9 from photoemission on oxides and GaN: 7% off on average (our mark is 10%), and 3 are too large in size; the changes between them are 71% off (mark 50%), and 24 of 27 go the right way. This missed our marks. A search with twice the effort, from another seed, found a lower form, by over 0.02 J/m², in 3 of 34 films with an ending or moved ions that keep their phase. The largest gain was 0.09 J/m², or 8% of their mean surface energy. The records give the forms so found, but a film with no such start may have missed as much. One-shot gaps are wider than self-consistent ones by 10% in TiO2, 32% in CeO2, and within 5% of them in our other compounds that had both."], "members": [{"member": "n = 1", "note": "The bare film that its change counts from is only metastable, 0.03 J/m² over one that has left the phase, in r²SCAN+rVV10.", "r²SCAN+rVV10": 3.42, "one-shot HSE06": 4.83}, {"member": "n = 4", "note": "A film that we count as having left this phase is 0.08 J/m² lower in r²SCAN+rVV10. The bare film that its change counts from is only metastable, 0.03 J/m² over one that has left the phase, in r²SCAN+rVV10.", "r²SCAN+rVV10": 3.19, "one-shot HSE06": 4.67}], "agreement": {"margin": 0.05, "one-shot HSE06 against r²SCAN+rVV10": {"on_each_member's_sign": {"agree": 2, "disagree": 0}, "on_each_pair's_order": {"agree": 1, "disagree": 0}, "mean_difference": 1.45, "mean_absolute_difference_as_percent_of_the_mean_size": 43.7, "mean_absolute_difference_in_changes_between_members_as_percent_of_their_mean_size": 30.4}}}, {"quantity": "the crystal's ionisation energy through the film's faces, as their mean, in eV", "methods_and_checks": ["Single points, in VASP unless another code is named, on r²SCAN+rVV10 structures that the learned potential PET-MAD searched, at 0 K with static nuclei. One-shot HSE06 is HSE06's energy and levels on r²SCAN+rVV10's orbitals, without self-consistency. The crystals' ionisation energies in HSE06, one-shot or self-consistent, against 9 from photoemission on oxides and GaN: 7% off on average (our mark is 10%), and 3 are too large in size; the changes between them are 71% off (mark 50%), and 24 of 27 go the right way. This missed our marks. A search with twice the effort, from another seed, found a lower form, by over 0.02 J/m², in 3 of 34 films with an ending or moved ions that keep their phase. The largest gain was 0.09 J/m², or 8% of their mean surface energy. The records give the forms so found, but a film with no such start may have missed as much. One-shot gaps are wider than self-consistent ones by 10% in TiO2, 32% in CeO2, and within 5% of them in our other compounds that had both."], "members": [{"member": "n = 1", "note": "The bare film that its change counts from is only metastable, 0.03 J/m² over one that has left the phase, in r²SCAN+rVV10.", "r²SCAN+rVV10": 8.25, "one-shot HSE06": 8.95}, {"member": "n = 4", "note": "A film that we count as having left this phase is 0.08 J/m² lower in r²SCAN+rVV10. The bare film that its change counts from is only metastable, 0.03 J/m² over one that has left the phase, in r²SCAN+rVV10.", "r²SCAN+rVV10": 7.93, "one-shot HSE06": 8.63}], "agreement": {"margin": 0.05, "one-shot HSE06 against r²SCAN+rVV10": {"on_each_member's_sign": {"agree": 2, "disagree": 0}, "on_each_pair's_order": {"agree": 1, "disagree": 0}, "mean_difference": 0.7, "mean_absolute_difference_as_percent_of_the_mean_size": 8.7, "mean_absolute_difference_in_changes_between_members_as_percent_of_their_mean_size": 0.0}}}, {"quantity": "the energy of the change from the bare film, against free O2 at 0 K, in eV for each (O added as a peroxide)", "methods_and_checks": ["Single points, in VASP unless another code is named, on r²SCAN+rVV10 structures that the learned potential PET-MAD searched, at 0 K with static nuclei. One-shot HSE06 is HSE06's energy and levels on r²SCAN+rVV10's orbitals, without self-consistency. It hasn't been checked against measurements. A search with twice the effort, from another seed, found a lower form, by over 0.02 J/m², in 3 of 34 films with an ending or moved ions that keep their phase. The largest gain was 0.09 J/m², or 8% of their mean surface energy. The records give the forms so found, but a film with no such start may have missed as much."], "members": [{"member": "n = 1", "note": "The bare film that its change counts from is only metastable, 0.03 J/m² over one that has left the phase, in r²SCAN+rVV10.", "r²SCAN+rVV10": -0.13, "r²SCAN": -0.046, "PBEsol": -0.192, "LDA": -0.502, "one-shot HSE06": 0.01}, {"member": "n = 4", "note": "A film that we count as having left this phase is 0.08 J/m² lower in r²SCAN+rVV10. The bare film that its change counts from is only metastable, 0.03 J/m² over one that has left the phase, in r²SCAN+rVV10.", "r²SCAN+rVV10": 0.453, "r²SCAN": 0.542, "PBEsol": 0.385, "LDA": 0.09, "one-shot HSE06": 0.669}], "agreement": {"margin": 0.03, "all methods": {"on_each_member's_sign": {"agree": 1, "disagree": 0, "too_close_to_tell": 1}, "on_each_pair's_order": {"agree": 1, "disagree": 0}}, "r²SCAN against r²SCAN+rVV10": {"on_each_member's_sign": {"agree": 2, "disagree": 0}, "on_each_pair's_order": {"agree": 1, "disagree": 0}, "mean_difference": 0.0865, "mean_absolute_difference_as_percent_of_the_mean_size": 29.7, "mean_absolute_difference_in_changes_between_members_as_percent_of_their_mean_size": 0.9}, "PBEsol against r²SCAN+rVV10": {"on_each_member's_sign": {"agree": 2, "disagree": 0}, "on_each_pair's_order": {"agree": 1, "disagree": 0}, "mean_difference": -0.065, "mean_absolute_difference_as_percent_of_the_mean_size": 22.3, "mean_absolute_difference_in_changes_between_members_as_percent_of_their_mean_size": 1.0}, "LDA against r²SCAN+rVV10": {"on_each_member's_sign": {"agree": 2, "disagree": 0}, "on_each_pair's_order": {"agree": 1, "disagree": 0}, "mean_difference": -0.367, "mean_absolute_difference_as_percent_of_the_mean_size": 126.1, "mean_absolute_difference_in_changes_between_members_as_percent_of_their_mean_size": 1.5}, "one-shot HSE06 against r²SCAN+rVV10": {"on_each_member's_sign": {"agree": 1, "disagree": 0, "too_close_to_tell": 1}, "on_each_pair's_order": {"agree": 1, "disagree": 0}, "mean_difference": 0.178, "mean_absolute_difference_as_percent_of_the_mean_size": 61.1, "mean_absolute_difference_in_changes_between_members_as_percent_of_their_mean_size": 13.0}}}, {"quantity": "the mean surface stress, in N/m", "methods_and_checks": ["Single points, in VASP unless another code is named, on r²SCAN+rVV10 structures that the learned potential PET-MAD searched, at 0 K with static nuclei. One-shot HSE06 is HSE06's energy and levels on r²SCAN+rVV10's orbitals, without self-consistency. It hasn't been checked against measurements. A search with twice the effort, from another seed, found a lower form, by over 0.02 J/m², in 3 of 34 films with an ending or moved ions that keep their phase. The largest gain was 0.09 J/m², or 8% of their mean surface energy. The records give the forms so found, but a film with no such start may have missed as much."], "members": [{"member": "n = 1", "note": "The bare film that its change counts from is only metastable, 0.03 J/m² over one that has left the phase, in r²SCAN+rVV10.", "r²SCAN+rVV10": 3.23}, {"member": "n = 4", "note": "A film that we count as having left this phase is 0.08 J/m² lower in r²SCAN+rVV10. The bare film that its change counts from is only metastable, 0.03 J/m² over one that has left the phase, in r²SCAN+rVV10.", "r²SCAN+rVV10": -1.3}]}]}